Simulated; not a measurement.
{"formula": "NbC", "space_group": "Fm-3m", "property": "surface energy and work function", "of": {"face": "(1 0 0)", "termination": "NbC, with NbC at 2.24 Å beneath it as cut"}, "method": {"name": "r²SCAN on a slab", "program": "dft", "known_error": "In our r²SCAN tests, work functions were 0.2 eV too low on average and up to 0.7 (37 faces of 16 crystals), and five elements' mean surface energies within 21% of measurement; compounds' are untested."}, "notes": ["The surface stress is rough: in our test on one face of a metal, it went from 0.8 to 1.9 N/m with the mesh and the thickness.", "The cut breaks 39.8 Nb–Nb (3.17 Å) and 19.9 Nb–C (2.24 Å) bonds per nm², for the two new faces together.", "The slab is bare and stoichiometric. A learned potential (PET-OMat) chose its cut and starting positions, from which r²SCAN relaxed it. A reconstruction may have been missed, and no other thickness was tried."], "structure": {"cell": {"a": 4.482}, "sites": [["Nb", "4a", 0, 0, 0], ["C", "4b", 0.5, 0.5, 0.5]], "relaxed_in": "r²SCAN", "starting_structure": "a measured one from the Crystallography Open Database", "slab": {"atoms": 14, "thickness_A": 15.7, "surface_cell": {"a": 3.17, "b": 3.17, "gamma": 90.0}}}, "values": {"surface_energy_J_per_m2": 1.54, "work_function_eV": 3.65, "tensile_surface_stress_averaged_over_directions_N_per_m": 2.7, "outer_atoms_move_out_from_slab_middle_A": {"Nb": -0.15, "C": 0.02}}, "measured": ["Measured on NbC (Fm-3m): mean surface energy 2.35 J/m².", "Measured on NbC (Fm-3m): work function 3.8 eV.", "Measured on NbC (Fm-3m): work function 4.02 eV (298 K)."], "ground_state": {"method": "r²SCAN", "program": "dft", "energy_above_hull_meV_per_atom": 5, "magnetic_order": "none"}, "run_times": {"this_property": ["The learned potential PET-OMat, screening and relaxations of candidate slabs, 3 runs (at most 112 atoms): from 19 s (1 face) to 50 s (7 faces) on 16 vCPUs (AMD EPYC), summing to 93 s.", "r²SCAN relaxation in a fixed cell, 4 runs (cell with vacuum): from 13 s (14 atoms, 144 k-points, 4 steps) to 2.7 min (40 atoms, 54 k-points, 5 steps) on 16 vCPUs, summing to 5.8 min.", "r²SCAN single point, 5 runs: from 12 s (14 atoms, 324 k-points, cell with vacuum) to 53 s (4 atoms, 4,797 k-points) on 4 vCPUs, summing to 2.0 min.", "r²SCAN single point, 3 runs (cell with vacuum): from 24 s (20 atoms, 234 k-points) to 53 s (40 atoms, 117 k-points) on 16 vCPUs, summing to 1.8 min.", "Together these used 2.6 vCPU-hours.", "These runs were for 4 cuts of its faces together."]}}